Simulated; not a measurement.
{"formula": "NaSr2NpO6", "space_group": "P2_1/c", "property": "band gap", "method": {"name": "HSE06, without phonons or spin–orbit coupling, but for the values that name the coupling", "program": "dft", "known_error": "In our three tests on gaps that end in an empty f level, HSE06 without spin–orbit coupling lay 0 to 1.1 eV above the measured optical gap."}, "notes": ["The change that spin–orbit coupling makes to the gap is from HSE06 made self-consistent with it.", "Coordinates of k are in the reciprocal axes of the conventional cell."], "values": {"band_gap_eV": 3.19, "gap_type": "direct", "valence_top_at": "zone-boundary point k = (0.5, 0, 0)", "conduction_bottom_at": "zone-boundary point k = (0.5, 0, 0)", "least_direct_gap_eV": 3.19, "band_gap_with_spin_orbit_eV": 2.87, "least_direct_gap_with_spin_orbit_eV": 2.87}, "structure": {"cell": {"a": 5.881, "b": 6.076, "c": 10.112, "beta": 124.62}, "sites": [["Na", "2a", 0, 0, 0], ["Sr", "4e", 0.2301, 0.0536, 0.7455], ["Np", "2d", 0.5, 0, 0.5], ["O", "4e", 0.1769, 0.1815, 0.4544], ["O", "4e", 0.2596, 0.7289, 0.4368], ["O", "4e", 0.3766, 0.0447, 0.2719]], "relaxed_in": "r²SCAN", "starting_structure": "a calculated one from the Alexandria database"}, "ground_state": {"method": "r²SCAN", "program": "dft", "energy_above_hull_meV_per_atom": 0, "band_gap_eV": 1.41, "band_gap_with_spin_orbit_eV": 1.14, "magnetic_order": "none"}, "run_times": {"this_property": ["HSE06 single point with band energies, 2 runs (20 atoms): 69 s (18 k-points, bands at 2 k-points) and 4.2 min (60 k-points, bands at 6 k-points) on 16 vCPUs (Intel Xeon).", "HSE06+SOC single point with band energies (20 atoms, 18 k-points, bands at 2 k-points): 10 min on 32 vCPUs (Intel Xeon).", "Together these used 7.0 vCPU-hours."]}}